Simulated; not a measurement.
{"formula": "NdPt5", "space_group": "P6/mmm", "property": "phonon spectrum", "method": {"name": "harmonic phonons by finite displacements in r²SCAN", "program": "Our DFT code for the forces and phonopy 4.13 for the interpolation, with our own scripts for the force constants and sums", "known_error": "In our tests on crystals that r²SCAN makes metals without moments, the entropy at 298 K was typically 2% from the measured one and at worst 13% too low (13 crystals), the highest optical frequency at Γ, without any longitudinal shift, typically 4% and at worst 14% (14), and the zone's boundary wasn't tested."}, "notes": ["The force constants are from frozen waves at 6 distinct wavevectors, on a superlattice that is at least 10 Å across.", "The electrons are smeared by 0.15 eV, which weakens any anomaly that comes from the Fermi surface.", "The sums over the modes are given whether or not the crystal survives to each temperature, and leave out anharmonicity, thermal expansion and the electrons' part.", "The sums also lack the part of the 4f electrons that are held in the core.", "The k-points can move a metal's low modes far: in our tests a denser mesh raised one by half in one metal, and made a large imaginary one real in another.", "An instability that the Fermi surface causes between the calculated wavevectors could be missed, as could a weak one to a uniform strain.", "The Debye temperature is that of a Debye spectrum with the same mean frequency, and can lie far from the usual one, which rests on the sound waves.", "The dispersion's lines are in the reciprocal axes of the conventional cell, and run from Γ up to the wave that doubles the primitive cell. A point with * is interpolated, which is least sure for the lowest branches, and can make a real mode imaginary.", "Our tests of these vibrations against measurement had no crystal with a partly filled 4f shell in the core.", "The values leave out spin–orbit coupling.", "The remaining notes are on the crystal's structure and ground state.", "Nd is calculated as trivalent, with its 4f electrons held in the core, so their moment and levels are left out. Its PAW file is pslibrary's, regenerated with an added f projector that was set by agreement with VASP.", "The ground state's values with spin–orbit coupling are our DFT code's without it, plus the changes that VASP finds in r²SCAN, since our DFT code can't add it with our PAW files that hold 4f electrons in the core."], "values": {"has_imaginary_modes": false, "highest_frequency_cm-1": 243, "optical_frequencies_at_gamma_cm-1": [28, 42, 75, 75, 100, 100, 113, 113, 131, 131, 160, 177, 177, 209, 228], "frequencies_at_zone_boundary_cm-1": {"L": [28, 36, 62, 73, 76, 77, 93, 94, 99, 102, 140, 147, 147, 147, 152, 154, 198, 223], "M": [28, 40, 66, 66, 74, 75, 82, 95, 97, 104, 117, 123, 131, 158, 177, 185, 198, 207], "A": [40, 57, 57, 62, 62, 66, 66, 77, 114, 114, 134, 143, 153, 153, 167, 167, 170, 243]}, "dispersion_cm-1": {"(ζ, 0, 0)": {"ζ = 0": [0, 0, 0, 28, 42, 75, 75, 100, 100, 113, 113, 131, 131, 160, 177, 177, 209, 228], "ζ = 1/8*": [16, 19, 32, 35, 44, 74, 77, 97, 98, 115, 115, 126, 131, 164, 174, 176, 208, 226], "ζ = 1/4*": [26, 32, 43, 51, 65, 71, 82, 93, 94, 115, 118, 119, 131, 168, 173, 176, 205, 219], "ζ = 3/8*": [28, 38, 58, 64, 68, 76, 88, 93, 94, 103, 118, 122, 131, 162, 177, 181, 201, 211], "ζ = 1/2": [28, 40, 66, 66, 74, 75, 82, 95, 97, 104, 117, 123, 131, 158, 177, 185, 198, 207]}, "(ζ, ζ, 0)": {"ζ = 0": [0, 0, 0, 28, 42, 75, 75, 100, 100, 113, 113, 131, 131, 160, 177, 177, 209, 228], "ζ = 1/6*": [34, 38, 47, 48, 71, 74, 83, 90, 94, 111, 119, 119, 131, 165, 176, 177, 204, 216], "ζ = 1/4*": [40, 54, 54, 66, 70, 78, 81, 94, 97, 101, 120, 121, 131, 155, 183, 185, 198, 205], "ζ = 1/3*": [41, 63, 63, 68, 74, 74, 82, 82, 94, 109, 121, 121, 131, 150, 192, 192, 194, 194], "ζ = 1/2": [28, 40, 66, 66, 74, 75, 82, 95, 97, 104, 117, 123, 131, 158, 177, 185, 198, 207]}, "(0, 0, ζ)": {"ζ = 0": [0, 0, 0, 28, 42, 75, 75, 100, 100, 113, 113, 131, 131, 160, 177, 177, 209, 228], "ζ = 1/8*": [19, 19, 37, 41, 45, 76, 76, 94, 94, 114, 114, 135, 135, 157, 175, 175, 206, 231], "ζ = 1/4": [36, 36, 39, 57, 75, 75, 80, 80, 84, 115, 115, 144, 144, 152, 171, 171, 197, 237], "ζ = 3/8*": [39, 52, 52, 64, 64, 71, 72, 72, 115, 115, 117, 146, 150, 150, 168, 168, 182, 242], "ζ = 1/2": [40, 57, 57, 62, 62, 66, 66, 77, 114, 114, 134, 143, 153, 153, 167, 167, 170, 243]}}, "density_of_states": {"bin_width_cm-1": 20, "percent_of_modes": [0, 5, 13, 16, 14, 11, 8, 12, 9, 4, 5, 3, 0]}, "mean_frequency_cm-1": 113, "mean_frequency_by_element_cm-1": {"Nd": 82, "Pt": 119}, "debye_temperature_of_the_mean_frequency_K": 216, "widest_gap_cm-1": 0, "zero_point_energy_meV_per_atom": 20.9, "vibrational_free_energy_meV_per_atom": {"50 K": 20, "100 K": 13, "200 K": -16, "298 K": -55, "600 K": -222, "1000 K": -502}, "vibrational_entropy_J_per_K_mol_atoms": {"50 K": 7.7, "100 K": 18.9, "200 K": 34.1, "298 K": 43.6, "600 K": 60.8, "1000 K": 73.5}, "isochoric_heat_capacity_J_per_K_mol_atoms": {"50 K": 12.3, "100 K": 19.7, "200 K": 23.4, "298 K": 24.2, "600 K": 24.8, "1000 K": 24.9}, "isochoric_specific_heat_at_298_K_J_per_g_K": 0.13, "mean_on_site_force_constant_N_per_m": {"Nd": 65, "Pt": 196}, "rms_displacement_along_one_axis_at_298_K_Å": {"Nd": 0.109, "Pt": 0.079}, "rms_displacement_along_one_axis_at_0_K_Å": {"Nd": 0.041, "Pt": 0.031}, "rms_displacement_by_axis_at_298_K_Å": {"Nd": {"c": 0.143, "perpendicular to c": 0.087}, "Pt": {"c": 0.063, "perpendicular to c": 0.085}}}, "structure": {"cell": {"a": 5.375, "c": 4.415}, "sites": [["Nd", "1a", 0, 0, 0], ["Pt", "2c", "1/3", "2/3", 0], ["Pt", "3g", 0.5, 0, 0.5]], "relaxed_in": "r²SCAN", "starting_structure": "a measured one from the Crystallography Open Database"}, "ground_state": {"method": "r²SCAN", "program": "our DFT code", "energy_above_hull_meV_per_atom": 0, "magnetic_order_without_4f_moments": "none"}, "notes_on_the_results": {"notes": ["The zone's boundary is listed only where a wave doubles the cell. The softest mode there has 81% of its kinetic energy on Pt and 19% on Nd.", "The spectrum has no gap wider than 6 cm⁻¹."]}, "run_times": {"this_property": ["Our DFT code, r²SCAN single point (6 atoms, 1,200 k-points): 25 s on 4 vCPUs (Intel Xeon).", "Our DFT code, r²SCAN single point, 20 runs: from 27 s (6 atoms, 1,200 k-points) to 5.1 min (24 atoms, 300 k-points) on 16 vCPUs, summing to 34 min.", "phonopy, phonon spectrum and thermal properties from given force constants (6 atoms): 2 s on 4 vCPUs (AMD EPYC).", "phonopy, phonon density of states from given force constants (6 atoms): 2 s on 4 vCPUs (AMD EPYC).", "phonopy, phonon dispersion from given force constants (6 atoms): 2 s on 4 vCPUs (AMD EPYC).", "Together these used 9.1 vCPU-hours."]}}